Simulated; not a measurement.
{"formula": "AgBi3O6", "space_group": "Cmc2_1", "property": "plasma frequency and Fermi velocity", "method": {"name": "r²SCAN", "program": "The DFT code and BoltzTraP2 26.3.1", "known_error": "In our tests on 28 metals, its plasma frequencies missed the measured ones by 13% in the median and were mostly too high, most of all in the magnets Fe and FeSn, at 1.7 and 2.6 times the measured."}, "notes": ["BoltzTraP2 interpolated the bands from 819 irreducible k-points. The sums over the Fermi surface are at 300 K, without spin–orbit coupling. The plasma frequency is Drude's, unscreened. All electrons are taken to have one mean free path λ, which isn't calculated. Correlations that make electrons heavier are left out.", "The remaining notes are on the crystal's structure and ground state.", "r²SCAN puts Cu's and Ag's filled d levels too high, so such a compound's gap is typically 0.8 to 1.5 eV too narrow, and can close."], "caution": "Some of these results are doubtful; see the notes after them.", "values": {"plasma_frequency_eV": 0.62, "rms_fermi_velocity_1e5_m_per_s": 1.42, "resistivity_times_mean_free_path_1e-16_ohm_m2": 197, "lowest_plasma_frequency_eV": 0.37, "highest_plasma_frequency_eV": 0.75, "resistivity_times_mean_free_path_along_best_axis_1e-16_ohm_m2": 141, "resistivity_times_mean_free_path_along_worst_axis_1e-16_ohm_m2": 411}, "structure": {"cell": {"a": 9.462, "b": 11.15, "c": 5.656}, "sites": [["Ag", "4a", 0, 0.1433, 0], ["Bi", "4a", 0, 0.3994, 0.4588], ["Bi", "8b", 0.1955, 0.1214, 0.5056], ["O", "4a", 0, 0.0252, 0.2909], ["O", "4a", 0, 0.2313, 0.6679], ["O", "8b", 0.1404, 0.4698, 0.7422], ["O", "8b", 0.1585, 0.2667, 0.2484]], "relaxed_in": "r²SCAN", "starting_structure": "a calculated one from the Alexandria database"}, "ground_state": {"method": "r²SCAN", "program": "dft", "energy_above_hull_meV_per_atom": 94, "magnetic_order": "none"}, "notes_on_the_results": {"notes": ["The plasma frequency is 0.75 eV along b, 0.68 along c and 0.37 along a, with a root mean square of 0.62. On their own k-mesh, these sums have 0.11 states per eV and atom at the Fermi level.", "The resistivity times λ is 141 × 10⁻¹⁶ Ω m² along b, 174 along c and 411 along a, with a harmonic mean of 197.", "In this method it has few carriers, whose number rests on a slight overlap of the bands, so these figures are only rough.", "The remaining notes are on the crystal's structure and ground state.", "Another structure of this formula, one from Alexandria in space group P2_1/c, lies 56 meV per atom below the crystal."]}, "run_times": {"this_property": ["r²SCAN single point with band energies, 7 runs (20 atoms, 180 k-points): from 16 s (bands at 54 k-points) to 1.7 min (bands at 320 k-points) on 16 vCPUs, summing to 7.2 min.", "BoltzTraP2, band interpolation and Boltzmann transport, 4 runs (20 atoms, 5 bands): from 2 s (54 irreducible k-points) to 4 s (819 irreducible k-points) on 4 vCPUs (Intel Xeon), summing to 10 s.", "Together these used 1.9 vCPU-hours."]}}